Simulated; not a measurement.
{"series": "H, at the dangling bond that H104 leaves in a stack of HfO₂/SiO₂ on Si(001), and in stacks of the same bonding, by the channel's share of Ge", "what_changes": "the channel's share of Ge", "about": "These values are gathered from the members' own records, and the series may have further members that aren't given here. A pair of members is compared in the methods that have both. The methods disagree on it if two put it in opposite orders, each by more than any stated margin, and it's otherwise too close to tell if one is within that margin. Signs are counted likewise. A percentage is null where the mean size is within the margin. Agreement between methods doesn't show that they're right.", "quantities": [{"quantity": "the binding energy against the free atoms or radicals, in eV, with the Fermi level at mid-gap in the material that each member names", "methods_and_checks": [{"for": ["0%: a dangling bond on Si, backed by three Si, with Si"], "about": "Plane-wave PAW DFT, with waves that fade out about a cutoff of 510 eV and end at 561, the one k-point (¼, ¼, ¼) and 0.01 eV of Gaussian smearing. The meta-GGA r²SCAN and the screened hybrid HSE06 each relaxed all the atoms, at a fixed lattice. The learned potential PET-MAD proposed the forms. Each defect is in its lowest held charge, and a group such as OH is whole unless a note says otherwise. A layer's band edges are calculated apart, in the same functional on a k-mesh, and lined up by the potential at its inner atoms. They are the bulk material's, and lack a thin layer's confinement, though a monolayer's are those of the lone sheet. A crystal's have r²SCAN's shift from spin–orbit coupling, which nothing else has, and a glass's lie in the tails of its bands. Against 10 measured activation energies of H₂'s reaction with dangling bonds and of the H's loss, with zero-point terms, HSE06 was 0.35 eV off on average (16% of their size). That missed our marks, but beat predicting no change between like cases. The others' mean misses were: HISS 0.36 eV (17%), r²SCAN 0.39 eV (18%). At the Si and Ge of a channel, its barriers counted from H₂ in the gas were on average 0.33 eV too low (21%), and its energies to free an H atom 0.48 eV too high (18%). Some of the measured barriers count from H₂ dissolved in the oxide, which could move that first error by 0.1 eV (6%) either way. Those are all in Si, SiGe, SiC or SiO₂, and no other material's, passivant's or step's energy was checked. r²SCAN's anharmonic X–H stretches were on average 2.6% from 12 measured ones, some of them on free surfaces. That failed our check, as it did no better between like cases than predicting no change. Against 10 measured levels of dangling bonds at Si and SiC under SiO₂, HSE06 was 0.58 eV off on average (28% of the gap). That failed our check, as it did no better between like cases than predicting no change. On Si its +1/0 levels were on average 0.31 eV too low (28%), and its 0/−1 levels 0.13 eV too high (12%). On SiC those of a C adatom over a second-layer C, which may not be the measured centre, were 2.01 eV too high (62%). Against 46 measured levels of main-group defects in bulk crystals, placed in the middle of such stacks' channels, HSE06 gave a value for 43, and was 0.13 eV off on average (7% of the gap). That missed our marks, but beat predicting no change between like cases. Against 24 measured levels of transition metals placed likewise, HSE06 was 0.18 eV off on average (13% of the gap). That passed our check. Against 9 measured levels in insulators, which are less surely assigned, HSE06 gave a value for 7, and was 0.54 eV off on average (8% of the insulator's calculated gap), mostly too low. That missed our marks, but beat predicting no change between like cases. Against 36 measured valence offsets at insulators, HSE06 was 0.73 eV off on average (36% of their size), mostly too low. That missed our marks, but beat predicting no change between like cases. HSE06's isotropic hyperfine couplings were a median of 22% from 9 measured ones. That missed our marks, but beat predicting no change between like cases. For HfO₂/SiO₂ on Si(001), the HSE06 barrier for holes from Si into amorphous SiO₂, as a mean over its interfaces, is 0.61 eV (14%) under the median of 4 laboratories' measurements. For HfO₂/SiO₂ on Si(001), the HSE06 barrier for holes from amorphous HfO₂ into amorphous SiO₂, as a mean over its interfaces, is 0.54 eV (53%) under the median of 2 laboratories' measurements. For HfO₂/SiO₂ on Si(001), the HSE06 barrier for electrons from the valence edge of Si into amorphous SiO₂, as a mean over its interfaces, is 0.63 eV (15%) under the median of 2 laboratories' measurements. "}, {"for": ["25%: a dangling bond on Si, backed by two Si and one Ge, with Si₀.₇₅Ge₀.₂₅"], "about": "Plane-wave PAW DFT, with waves that fade out about a cutoff of 510 eV and end at 561, the one k-point (¼, ¼, ¼) and 0.01 eV of Gaussian smearing. The meta-GGA r²SCAN and the screened hybrid HSE06 each relaxed all the atoms, at a fixed lattice. The learned potential PET-MAD proposed the forms. Each defect is in its lowest held charge, and a group such as OH is whole unless a note says otherwise. A layer's band edges are calculated apart, in the same functional on a k-mesh, and lined up by the potential at its inner atoms. They are the bulk material's, and lack a thin layer's confinement, though a monolayer's are those of the lone sheet. A crystal's have r²SCAN's shift from spin–orbit coupling, which nothing else has, and a glass's lie in the tails of its bands. Against 10 measured activation energies of H₂'s reaction with dangling bonds and of the H's loss, with zero-point terms, HSE06 was 0.35 eV off on average (16% of their size). That missed our marks, but beat predicting no change between like cases. The others' mean misses were: HISS 0.36 eV (17%), r²SCAN 0.39 eV (18%). At the Si and Ge of a channel, its barriers counted from H₂ in the gas were on average 0.33 eV too low (21%), and its energies to free an H atom 0.48 eV too high (18%). Some of the measured barriers count from H₂ dissolved in the oxide, which could move that first error by 0.1 eV (6%) either way. Those are all in Si, SiGe, SiC or SiO₂, and no other material's, passivant's or step's energy was checked. r²SCAN's anharmonic X–H stretches were on average 2.6% from 12 measured ones, some of them on free surfaces. That failed our check, as it did no better between like cases than predicting no change. Against 10 measured levels of dangling bonds at Si and SiC under SiO₂, HSE06 was 0.58 eV off on average (28% of the gap). That failed our check, as it did no better between like cases than predicting no change. On Si its +1/0 levels were on average 0.31 eV too low (28%), and its 0/−1 levels 0.13 eV too high (12%). On SiC those of a C adatom over a second-layer C, which may not be the measured centre, were 2.01 eV too high (62%). Against 46 measured levels of main-group defects in bulk crystals, placed in the middle of such stacks' channels, HSE06 gave a value for 43, and was 0.13 eV off on average (7% of the gap). That missed our marks, but beat predicting no change between like cases. Against 24 measured levels of transition metals placed likewise, HSE06 was 0.18 eV off on average (13% of the gap). That passed our check. Against 9 measured levels in insulators, which are less surely assigned, HSE06 gave a value for 7, and was 0.54 eV off on average (8% of the insulator's calculated gap), mostly too low. That missed our marks, but beat predicting no change between like cases. Against 36 measured valence offsets at insulators, HSE06 was 0.73 eV off on average (36% of their size), mostly too low. That missed our marks, but beat predicting no change between like cases. HSE06's isotropic hyperfine couplings were a median of 22% from 9 measured ones. That missed our marks, but beat predicting no change between like cases. For HfO₂/SiO₂ on Si₀.₇₅Ge₀.₂₅(001), the HSE06 barrier for holes from amorphous HfO₂ into amorphous SiO₂, as a mean over its interfaces, is 0.54 eV (53%) under the median of 2 laboratories' measurements. "}, {"for": ["50%: a dangling bond on Si, backed by two Si and one Ge, with Si₀.₅Ge₀.₅"], "about": "Plane-wave PAW DFT, with waves that fade out about a cutoff of 510 eV and end at 561, the one k-point (¼, ¼, ¼) and 0.01 eV of Gaussian smearing. The meta-GGA r²SCAN and the screened hybrid HSE06 each relaxed all the atoms, at a fixed lattice. The learned potential PET-MAD proposed the forms. Each defect is in its lowest held charge, and a group such as OH is whole unless a note says otherwise. A layer's band edges are calculated apart, in the same functional on a k-mesh, and lined up by the potential at its inner atoms. They are the bulk material's, and lack a thin layer's confinement, though a monolayer's are those of the lone sheet. A crystal's have r²SCAN's shift from spin–orbit coupling, which nothing else has, and a glass's lie in the tails of its bands. Against 10 measured activation energies of H₂'s reaction with dangling bonds and of the H's loss, with zero-point terms, HSE06 was 0.35 eV off on average (16% of their size). That missed our marks, but beat predicting no change between like cases. The others' mean misses were: HISS 0.36 eV (17%), r²SCAN 0.39 eV (18%). At the Si and Ge of a channel, its barriers counted from H₂ in the gas were on average 0.33 eV too low (21%), and its energies to free an H atom 0.48 eV too high (18%). Some of the measured barriers count from H₂ dissolved in the oxide, which could move that first error by 0.1 eV (6%) either way. Those are all in Si, SiGe, SiC or SiO₂, and no other material's, passivant's or step's energy was checked. r²SCAN's anharmonic X–H stretches were on average 2.6% from 12 measured ones, some of them on free surfaces. That failed our check, as it did no better between like cases than predicting no change. Against 10 measured levels of dangling bonds at Si and SiC under SiO₂, HSE06 was 0.58 eV off on average (28% of the gap). That failed our check, as it did no better between like cases than predicting no change. On Si its +1/0 levels were on average 0.31 eV too low (28%), and its 0/−1 levels 0.13 eV too high (12%). On SiC those of a C adatom over a second-layer C, which may not be the measured centre, were 2.01 eV too high (62%). Against 46 measured levels of main-group defects in bulk crystals, placed in the middle of such stacks' channels, HSE06 gave a value for 43, and was 0.13 eV off on average (7% of the gap). That missed our marks, but beat predicting no change between like cases. Against 24 measured levels of transition metals placed likewise, HSE06 was 0.18 eV off on average (13% of the gap). That passed our check. Against 9 measured levels in insulators, which are less surely assigned, HSE06 gave a value for 7, and was 0.54 eV off on average (8% of the insulator's calculated gap), mostly too low. That missed our marks, but beat predicting no change between like cases. Against 36 measured valence offsets at insulators, HSE06 was 0.73 eV off on average (36% of their size), mostly too low. That missed our marks, but beat predicting no change between like cases. HSE06's isotropic hyperfine couplings were a median of 22% from 9 measured ones. That missed our marks, but beat predicting no change between like cases. For HfO₂/SiO₂ on Si₀.₅Ge₀.₅(001), the HSE06 barrier for holes from amorphous HfO₂ into amorphous SiO₂, as a mean over its interfaces, is 0.54 eV (53%) under the median of 2 laboratories' measurements. For HfO₂/SiO₂ on Si₀.₅Ge₀.₅(001), the HSE06 barrier for electrons from Si₀.₅Ge₀.₅ into amorphous SiO₂, as a mean over its interfaces, is 0.75 eV (24%) under one laboratory's measurement. "}], "members": [{"member": "0%: a dangling bond on Si, backed by three Si, with Si", "HSE06": 3.45, "HISS": 3.5, "r²SCAN": 3.46}, {"member": "25%: a dangling bond on Si, backed by two Si and one Ge, with Si₀.₇₅Ge₀.₂₅", "HSE06": 3.46, "HISS": 3.52, "r²SCAN": 3.47}, {"member": "50%: a dangling bond on Si, backed by two Si and one Ge, with Si₀.₅Ge₀.₅", "note": "At mid-gap HSE06 has the charge −1 when bare, and 0 with the passivant.", "HSE06": 3.39, "HISS": 3.52, "r²SCAN": 3.35}], "agreement": {"margin": 0.05, "all methods": {"on_each_member's_sign": {"agree": 3, "disagree": 0}, "on_each_pair's_order": {"agree": 0, "disagree": 0, "too_close_to_tell": 3}}, "HISS against HSE06": {"on_each_member's_sign": {"agree": 3, "disagree": 0}, "on_each_pair's_order": {"agree": 0, "disagree": 0, "too_close_to_tell": 3}, "mean_difference": 0.08, "mean_absolute_difference_as_percent_of_the_mean_size": 2.3, "mean_absolute_difference_in_changes_between_members_as_percent_of_their_mean_size": null}, "r²SCAN against HSE06": {"on_each_member's_sign": {"agree": 3, "disagree": 0}, "on_each_pair's_order": {"agree": 2, "disagree": 0, "too_close_to_tell": 1}, "mean_difference": -0.00667, "mean_absolute_difference_as_percent_of_the_mean_size": 0.6, "mean_absolute_difference_in_changes_between_members_as_percent_of_their_mean_size": null}}}, {"quantity": "the energy that passivation takes up, in eV, with atoms exchanged with their elements and the Fermi level at mid-gap in the material that each member names", "methods_and_checks": [{"for": ["0%: a dangling bond on Si, backed by three Si, with Si"], "about": "Plane-wave PAW DFT, with waves that fade out about a cutoff of 510 eV and end at 561, the one k-point (¼, ¼, ¼) and 0.01 eV of Gaussian smearing. The meta-GGA r²SCAN and the screened hybrid HSE06 each relaxed all the atoms, at a fixed lattice. The learned potential PET-MAD proposed the forms. Each defect is in its lowest held charge, and a group such as OH is whole unless a note says otherwise. A layer's band edges are calculated apart, in the same functional on a k-mesh, and lined up by the potential at its inner atoms. They are the bulk material's, and lack a thin layer's confinement, though a monolayer's are those of the lone sheet. A crystal's have r²SCAN's shift from spin–orbit coupling, which nothing else has, and a glass's lie in the tails of its bands. Against 10 measured activation energies of H₂'s reaction with dangling bonds and of the H's loss, with zero-point terms, HSE06 was 0.35 eV off on average (16% of their size). That missed our marks, but beat predicting no change between like cases. The others' mean misses were: HISS 0.36 eV (17%), r²SCAN 0.39 eV (18%). At the Si and Ge of a channel, its barriers counted from H₂ in the gas were on average 0.33 eV too low (21%), and its energies to free an H atom 0.48 eV too high (18%). Some of the measured barriers count from H₂ dissolved in the oxide, which could move that first error by 0.1 eV (6%) either way. Those are all in Si, SiGe, SiC or SiO₂, and no other material's, passivant's or step's energy was checked. r²SCAN's anharmonic X–H stretches were on average 2.6% from 12 measured ones, some of them on free surfaces. That failed our check, as it did no better between like cases than predicting no change. Against 10 measured levels of dangling bonds at Si and SiC under SiO₂, HSE06 was 0.58 eV off on average (28% of the gap). That failed our check, as it did no better between like cases than predicting no change. On Si its +1/0 levels were on average 0.31 eV too low (28%), and its 0/−1 levels 0.13 eV too high (12%). On SiC those of a C adatom over a second-layer C, which may not be the measured centre, were 2.01 eV too high (62%). Against 46 measured levels of main-group defects in bulk crystals, placed in the middle of such stacks' channels, HSE06 gave a value for 43, and was 0.13 eV off on average (7% of the gap). That missed our marks, but beat predicting no change between like cases. Against 24 measured levels of transition metals placed likewise, HSE06 was 0.18 eV off on average (13% of the gap). That passed our check. Against 9 measured levels in insulators, which are less surely assigned, HSE06 gave a value for 7, and was 0.54 eV off on average (8% of the insulator's calculated gap), mostly too low. That missed our marks, but beat predicting no change between like cases. Against 36 measured valence offsets at insulators, HSE06 was 0.73 eV off on average (36% of their size), mostly too low. That missed our marks, but beat predicting no change between like cases. HSE06's isotropic hyperfine couplings were a median of 22% from 9 measured ones. That missed our marks, but beat predicting no change between like cases. For HfO₂/SiO₂ on Si(001), the HSE06 barrier for holes from Si into amorphous SiO₂, as a mean over its interfaces, is 0.61 eV (14%) under the median of 4 laboratories' measurements. For HfO₂/SiO₂ on Si(001), the HSE06 barrier for holes from amorphous HfO₂ into amorphous SiO₂, as a mean over its interfaces, is 0.54 eV (53%) under the median of 2 laboratories' measurements. For HfO₂/SiO₂ on Si(001), the HSE06 barrier for electrons from the valence edge of Si into amorphous SiO₂, as a mean over its interfaces, is 0.63 eV (15%) under the median of 2 laboratories' measurements. "}, {"for": ["25%: a dangling bond on Si, backed by two Si and one Ge, with Si₀.₇₅Ge₀.₂₅"], "about": "Plane-wave PAW DFT, with waves that fade out about a cutoff of 510 eV and end at 561, the one k-point (¼, ¼, ¼) and 0.01 eV of Gaussian smearing. The meta-GGA r²SCAN and the screened hybrid HSE06 each relaxed all the atoms, at a fixed lattice. The learned potential PET-MAD proposed the forms. Each defect is in its lowest held charge, and a group such as OH is whole unless a note says otherwise. A layer's band edges are calculated apart, in the same functional on a k-mesh, and lined up by the potential at its inner atoms. They are the bulk material's, and lack a thin layer's confinement, though a monolayer's are those of the lone sheet. A crystal's have r²SCAN's shift from spin–orbit coupling, which nothing else has, and a glass's lie in the tails of its bands. Against 10 measured activation energies of H₂'s reaction with dangling bonds and of the H's loss, with zero-point terms, HSE06 was 0.35 eV off on average (16% of their size). That missed our marks, but beat predicting no change between like cases. The others' mean misses were: HISS 0.36 eV (17%), r²SCAN 0.39 eV (18%). At the Si and Ge of a channel, its barriers counted from H₂ in the gas were on average 0.33 eV too low (21%), and its energies to free an H atom 0.48 eV too high (18%). Some of the measured barriers count from H₂ dissolved in the oxide, which could move that first error by 0.1 eV (6%) either way. Those are all in Si, SiGe, SiC or SiO₂, and no other material's, passivant's or step's energy was checked. r²SCAN's anharmonic X–H stretches were on average 2.6% from 12 measured ones, some of them on free surfaces. That failed our check, as it did no better between like cases than predicting no change. Against 10 measured levels of dangling bonds at Si and SiC under SiO₂, HSE06 was 0.58 eV off on average (28% of the gap). That failed our check, as it did no better between like cases than predicting no change. On Si its +1/0 levels were on average 0.31 eV too low (28%), and its 0/−1 levels 0.13 eV too high (12%). On SiC those of a C adatom over a second-layer C, which may not be the measured centre, were 2.01 eV too high (62%). Against 46 measured levels of main-group defects in bulk crystals, placed in the middle of such stacks' channels, HSE06 gave a value for 43, and was 0.13 eV off on average (7% of the gap). That missed our marks, but beat predicting no change between like cases. Against 24 measured levels of transition metals placed likewise, HSE06 was 0.18 eV off on average (13% of the gap). That passed our check. Against 9 measured levels in insulators, which are less surely assigned, HSE06 gave a value for 7, and was 0.54 eV off on average (8% of the insulator's calculated gap), mostly too low. That missed our marks, but beat predicting no change between like cases. Against 36 measured valence offsets at insulators, HSE06 was 0.73 eV off on average (36% of their size), mostly too low. That missed our marks, but beat predicting no change between like cases. HSE06's isotropic hyperfine couplings were a median of 22% from 9 measured ones. That missed our marks, but beat predicting no change between like cases. For HfO₂/SiO₂ on Si₀.₇₅Ge₀.₂₅(001), the HSE06 barrier for holes from amorphous HfO₂ into amorphous SiO₂, as a mean over its interfaces, is 0.54 eV (53%) under the median of 2 laboratories' measurements. "}, {"for": ["50%: a dangling bond on Si, backed by two Si and one Ge, with Si₀.₅Ge₀.₅"], "about": "Plane-wave PAW DFT, with waves that fade out about a cutoff of 510 eV and end at 561, the one k-point (¼, ¼, ¼) and 0.01 eV of Gaussian smearing. The meta-GGA r²SCAN and the screened hybrid HSE06 each relaxed all the atoms, at a fixed lattice. The learned potential PET-MAD proposed the forms. Each defect is in its lowest held charge, and a group such as OH is whole unless a note says otherwise. A layer's band edges are calculated apart, in the same functional on a k-mesh, and lined up by the potential at its inner atoms. They are the bulk material's, and lack a thin layer's confinement, though a monolayer's are those of the lone sheet. A crystal's have r²SCAN's shift from spin–orbit coupling, which nothing else has, and a glass's lie in the tails of its bands. Against 10 measured activation energies of H₂'s reaction with dangling bonds and of the H's loss, with zero-point terms, HSE06 was 0.35 eV off on average (16% of their size). That missed our marks, but beat predicting no change between like cases. The others' mean misses were: HISS 0.36 eV (17%), r²SCAN 0.39 eV (18%). At the Si and Ge of a channel, its barriers counted from H₂ in the gas were on average 0.33 eV too low (21%), and its energies to free an H atom 0.48 eV too high (18%). Some of the measured barriers count from H₂ dissolved in the oxide, which could move that first error by 0.1 eV (6%) either way. Those are all in Si, SiGe, SiC or SiO₂, and no other material's, passivant's or step's energy was checked. r²SCAN's anharmonic X–H stretches were on average 2.6% from 12 measured ones, some of them on free surfaces. That failed our check, as it did no better between like cases than predicting no change. Against 10 measured levels of dangling bonds at Si and SiC under SiO₂, HSE06 was 0.58 eV off on average (28% of the gap). That failed our check, as it did no better between like cases than predicting no change. On Si its +1/0 levels were on average 0.31 eV too low (28%), and its 0/−1 levels 0.13 eV too high (12%). On SiC those of a C adatom over a second-layer C, which may not be the measured centre, were 2.01 eV too high (62%). Against 46 measured levels of main-group defects in bulk crystals, placed in the middle of such stacks' channels, HSE06 gave a value for 43, and was 0.13 eV off on average (7% of the gap). That missed our marks, but beat predicting no change between like cases. Against 24 measured levels of transition metals placed likewise, HSE06 was 0.18 eV off on average (13% of the gap). That passed our check. Against 9 measured levels in insulators, which are less surely assigned, HSE06 gave a value for 7, and was 0.54 eV off on average (8% of the insulator's calculated gap), mostly too low. That missed our marks, but beat predicting no change between like cases. Against 36 measured valence offsets at insulators, HSE06 was 0.73 eV off on average (36% of their size), mostly too low. That missed our marks, but beat predicting no change between like cases. HSE06's isotropic hyperfine couplings were a median of 22% from 9 measured ones. That missed our marks, but beat predicting no change between like cases. For HfO₂/SiO₂ on Si₀.₅Ge₀.₅(001), the HSE06 barrier for holes from amorphous HfO₂ into amorphous SiO₂, as a mean over its interfaces, is 0.54 eV (53%) under the median of 2 laboratories' measurements. For HfO₂/SiO₂ on Si₀.₅Ge₀.₅(001), the HSE06 barrier for electrons from Si₀.₅Ge₀.₅ into amorphous SiO₂, as a mean over its interfaces, is 0.75 eV (24%) under one laboratory's measurement. "}], "members": [{"member": "0%: a dangling bond on Si, backed by three Si, with Si", "HSE06": -1.19, "HISS": -1.24, "r²SCAN": -1.12}, {"member": "25%: a dangling bond on Si, backed by two Si and one Ge, with Si₀.₇₅Ge₀.₂₅", "HSE06": -1.2, "HISS": -1.26, "r²SCAN": -1.14}, {"member": "50%: a dangling bond on Si, backed by two Si and one Ge, with Si₀.₅Ge₀.₅", "note": "At mid-gap HSE06 has the charge −1 when bare, and 0 with the passivant.", "HSE06": -1.12, "HISS": -1.25, "r²SCAN": -1.02}], "agreement": {"margin": 0.05, "all methods": {"on_each_member's_sign": {"agree": 3, "disagree": 0}, "on_each_pair's_order": {"agree": 0, "disagree": 0, "too_close_to_tell": 3}}, "HISS against HSE06": {"on_each_member's_sign": {"agree": 3, "disagree": 0}, "on_each_pair's_order": {"agree": 0, "disagree": 0, "too_close_to_tell": 3}, "mean_difference": -0.08, "mean_absolute_difference_as_percent_of_the_mean_size": 6.8, "mean_absolute_difference_in_changes_between_members_as_percent_of_their_mean_size": 100.0}, "r²SCAN against HSE06": {"on_each_member's_sign": {"agree": 3, "disagree": 0}, "on_each_pair's_order": {"agree": 2, "disagree": 0, "too_close_to_tell": 1}, "mean_difference": 0.0767, "mean_absolute_difference_as_percent_of_the_mean_size": 6.6, "mean_absolute_difference_in_changes_between_members_as_percent_of_their_mean_size": 50.0}}}]}